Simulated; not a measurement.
{"formula": "NbRuPt", "space_group": "Cmcm", "property": "Mössbauer parameters", "of": {"nucleus": "99Ru"}, "method": {"name": "r²SCAN", "program": "dft", "known_error": "In our tests its isomer shifts missed 11 measured ones by 0.06 mm/s on average, of a range of 1.9."}, "notes": ["The parameters are for atoms at rest. Velocities are for the γ ray of 89.4 keV. The coupling is eQVzz, for the excited level's tabulated quadrupole moment Q of +231 mb (Stone, IAEA, INDC(NDS)-0833, 2021).", "The isomer shift is against Ru metal, from the density at the nucleus by a straight line that is fitted to the measured shifts of 11 sites. Four of those are complex ions, which we calculated in salts of our own choice. We haven't compared this nucleus's calculated couplings with measured ones.", "Spin–orbit coupling is left out, which can move the gradients at and beside Pt. In our tests it moved some heavy elements' by next to nothing, and Bi's in Bi₂Se₃ by over half."], "caution": "Some of these results are doubtful; see the notes after them.", "values": {"sites": {"Ru": {"isomer_shift_mm_per_s": -0.1, "quadrupole_coupling_mm_per_s": 0.03}}}, "structure": {"cell": {"a": 3.968, "b": 11.728, "c": 3.998}, "sites": [["Nb", "4c", 0, 0.1013, 0.25], ["Ru", "4c", 0, 0.7511, 0.25], ["Pt", "4c", 0, 0.4188, 0.25]], "relaxed_in": "r²SCAN", "starting_structure": "a calculated one from the Alexandria database"}, "ground_state": {"method": "r²SCAN", "program": "dft", "energy_above_hull_meV_per_atom": 108, "magnetic_order": "none"}, "notes_on_the_results": {"notes": ["At Ru, a coarser mesh of k-points changes the quadrupole coupling by 0.01 mm/s.", "So its gradient, in 10²¹ V/m², isn't given as a value: Vzz = +0.33 along b and η = 0.95.", "By Löwdin's projections, Ru's d orbitals hold 7.29 electrons, and dxy + dx²−y² − (dxz + dyz)/2 − dz² is −0.07, with z along the axis of Vzz. These counts move charge from anions to cations, so they compare only between sites with like neighbours, and to about 0.03 electron. A positive imbalance makes Vzz more positive, but uneven p orbitals, which aren't counted, often outweigh it.", "The remaining notes are on the crystal's structure and ground state.", "The crystal lies 108 meV per atom above another structure of this formula, one from our own calculations in space group Cmmm."]}, "run_times": {"this_property": ["r²SCAN single point with electric field gradients (6 atoms, 4,200 k-points): 11 s on 16 vCPUs (AMD EPYC).", "r²SCAN single point with electric field gradients (6 atoms, 2,112 k-points): 41 s on 4 vCPUs (Intel Xeon).", "r²SCAN single point (6 atoms, 900 k-points): 39 s on 4 vCPUs (Intel Xeon).", "Together these used 8.3 vCPU-minutes."]}}